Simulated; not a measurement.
{"formula": "Tl2OsI2Br4", "space_group": "C2/m", "property": "electric field gradients and quadrupole couplings", "method": {"name": "r²SCAN+rVV10", "program": "dft", "known_error": "These runs use the DFT code's usual PAW data, as the ground state did."}, "notes": ["The gradients are for atoms at rest. Vzz is the tensor's principal value of largest size. A coupling is the size of eQVzz/h, for the isotope's tabulated quadrupole moment Q (Stone, IAEA, INDC(NDS)-0833, 2021). A site's number counts its element's sites in the structure's order.", "Spin–orbit coupling is left out, which can move the gradients at and beside Tl, Os and I. In our tests it moved some heavy elements' by next to nothing, and Bi's in Bi₂Se₃ by over half.", "We haven't compared a gradient at Tl and Os with measurement, so the known error doesn't cover it.", "The gradients are those of the magnetic state, whose order, uneven filling of the orbitals or slight distortion can give a site a gradient or an asymmetry that the structure's symmetry forbids. Where it makes a site's atoms differ, the largest is given. An NQR line leaves out the hyperfine field of that order, which would split it.", "The gradient at Os depends on how its open d shell is filled, which spin–orbit coupling, left out here, can change. In our tests on four salts of Fe with nearly degenerate d orbitals, the splittings were mostly 1.6 to 3 times too large.", "The remaining notes are on the crystal's structure and ground state.", "The crystal's structure is within 0.1 Å of space group I4/m.", "Without a U, the gap in r²SCAN+rVV10 of a compound with moments on an open d shell can be several times too narrow.", "The magnetic orders were compared without spin–orbit coupling, which is strong on Os, and can change which is lowest.", "r²SCAN+rVV10 can choose the wrong magnetic order, or give one to a crystal that really has none."], "structure": {"cell": {"a": 10.094, "b": 11.21, "c": 7.109, "beta": 135.09}, "sites": [["Tl", "4h", 0, 0.2469, 0.5], ["Os", "2a", 0, 0, 0], ["I", "4g", 0, 0.2402, 0], ["Br", "4i", 0.189, 0, 0.8954], ["Br", "4i", 0.2932, 0, 0.4831]], "relaxed_in": "r²SCAN+rVV10", "starting_structure": "a calculated one from the Alexandria database"}, "values": {"sites": {"Tl": {"Vzz_1e21_V_per_m2": 3.0, "asymmetry": 0.6}, "Os": {"Vzz_1e21_V_per_m2": 32.3, "asymmetry": 0.1, "Vzz_axis": "at 37° to its shortest bond (to Br)", "isotope": "189Os", "quadrupole_coupling_size_MHz": 673, "highest_NQR_line_MHz": 337}, "I": {"Vzz_1e21_V_per_m2": 44.6, "asymmetry": 0.29, "isotope": "127I", "quadrupole_coupling_size_MHz": 742, "highest_NQR_line_MHz": 219}, "Br1": {"Vzz_1e21_V_per_m2": 34.5, "asymmetry": 0.04, "isotope": "79Br", "quadrupole_coupling_size_MHz": 257, "highest_NQR_line_MHz": 129}, "Br2": {"Vzz_1e21_V_per_m2": 34.5, "asymmetry": 0.01, "isotope": "79Br", "quadrupole_coupling_size_MHz": 257, "highest_NQR_line_MHz": 129}}}, "ground_state": {"method": "r²SCAN+rVV10", "program": "dft", "energy_above_hull_meV_per_atom": 18, "magnetic_order": "antiferromagnetic"}, "notes_on_the_results": {"notes": ["By Löwdin's projections in the DFT code, Os's d orbitals hold 6.61 electrons, and dxy + dx²−y² − (dxz + dyz)/2 − dz² is +0.61, with z along the axis of Vzz. These counts move charge from anions to cations, so they compare only between sites with like neighbours, and to about 0.03 electron. A positive imbalance makes Vzz more positive, but uneven p orbitals, which aren't counted, often outweigh it."]}, "run_times": {"this_property": ["r²SCAN+rVV10 single point with electric field gradients (18 atoms, 192 k-points, spin-polarised): 3.1 min on 16 vCPUs (Intel Xeon).", "r²SCAN+rVV10 single point (18 atoms, 192 k-points, spin-polarised): 2.6 min on 16 vCPUs (Intel Xeon).", "Together these used 92 vCPU-minutes."]}}